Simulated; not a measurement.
{"formula": "Sc3Au4", "space_group": "I4/mmm", "property": "magnetic ground state among collinear orders", "method": {"name": "r²SCAN", "program": "dft", "known_error": "On metals with no moment on V to Ni or in an f shell in our tests, it told rightly whether a magnet has a net moment or is an antiferromagnet in 4 of 7, gave moments to 7 of 18 that have no magnetic order, and made weak magnets' moments several times too large. Its competing phases and elements may have used any of our builds. Put on one zero, their energies agreed within 0.13 meV per atom in nine of ten, but about one magnetic run in fifty ended in another state."}, "notes": ["The moments are spins alone, and a site's is that within a sphere whose radius is about 0.4 of its atom's shortest bond.", "A label such as Sc2 counts that element's sites, in the structure's order.", "The values with spin–orbit coupling rest on a further run, with no atom moved and the spins started along c. All the others leave it out.", "r²SCAN can give a metal moments that are too large, or that the real one lacks, and can choose the wrong order."], "caution": "Some of these results are doubtful; see the notes after them.", "values": {"magnetic_order": "antiferromagnetic", "kind_of_order_is_decided_in_this_method": false, "net_moment_μB_per_formula_unit": 0.0, "site_moments_μB": {"Sc2": [0.31, -0.31]}, "with_spin_orbit": {"sizes_of_spin_moments_μB": {"Sc": {"from": 0.0, "to": 0.3}}}, "without_it_on_the_same_k_points": {"sizes_of_spin_moments_μB": {"Sc": {"from": 0.0, "to": 0.3}}}, "list_of_orders": [{"order": "parallel spins", "energy_meV_per_magnetic_atom": 0}, {"order": "the ground state's order (spins opposed in none of the Sc2–Sc2 pairs at 3.23 Å and all at 8.55 Å)", "energy_meV_per_magnetic_atom": 1.5}, {"order": "parallel spins (0.3 μB on only half of the Sc)", "energy_meV_per_magnetic_atom": 24}, {"order": "spins opposed in half of the Sc2–Sc2 pairs at 3.23 Å and none at 8.55 Å (0.2 μB on Sc)", "energy_meV_per_magnetic_atom": 50}]}, "structure": {"cell": {"a": 3.57, "c": 21.14}, "sites": [["Sc", "2a", 0, 0, 0], ["Sc", "4e", 0, 0, 0.2978], ["Au", "4e", 0, 0, 0.1437], ["Au", "4e", 0, 0, 0.4332]], "relaxed_in": "r²SCAN", "starting_structure": "a calculated one from the Alexandria database"}, "ground_state": {"method": "r²SCAN", "program": "dft", "energy_above_hull_meV_per_atom": 82}, "notes_on_the_results": {"notes": ["By their coarse meshes of k-points, the list's energies can be several meV off.", "The magnetic order is undecided, since the lowest states are too close to rank with confidence. One of them has a net moment of 1.0 μB per formula unit, and the values are for another. Spins are parallel out to 7.98 Å, and opposed in all of the Sc2–Sc2 pairs at 8.55 Å and in all at 9.27 Å. The spins form (001) layers 2.0 to 8.5 Å apart, two up and two down.", "This is the lowest state found from ten collinear starts. The list's distances and energies, per magnetic atom, are from rougher runs with fewer k-points, on the structure relaxed from parallel spins. With the full k-points, and relaxed only where that promised a gain, this state lies 0.4 meV per magnetic atom below parallel spins. Relaxing this order promised next to no gain, so its structure is the one to which the parallel start relaxed. The list leaves out the state without moments, which lies at +107. The atoms that count as magnetic here are 2/3 of the Sc."]}}